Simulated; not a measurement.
{"formula": "NiAu6Zn12", "space_group": "R-3m", "property": "plasma frequency and Fermi velocity", "method": {"name": "r²SCAN", "program": "The DFT code and BoltzTraP2 26.3.1", "known_error": "In our tests on 28 metals, its plasma frequencies missed the measured ones by 13% in the median and were mostly too high, most of all in the magnets Fe and FeSn, at 1.7 and 2.6 times the measured."}, "notes": ["BoltzTraP2 interpolated the bands from 4102 irreducible k-points. The sums over the Fermi surface are at 300 K, without spin–orbit coupling. The plasma frequency is Drude's, unscreened. All electrons are taken to have one mean free path λ, which isn't calculated. Correlations that make electrons heavier are left out."], "structure": {"cell": {"a": 9.991, "c": 10.383}, "sites": [["Ni", "3a", 0, 0, 0], ["Au", "18h", 0.1576, 0.8424, 0.0575], ["Zn", "18h", 0.0903, 0.9097, 0.8161], ["Zn", "18h", 0.0987, 0.9013, 0.3913]], "relaxed_in": "r²SCAN", "starting_structure": "a calculated one from the Alexandria database"}, "values": {"plasma_frequency_eV": 4.89, "rms_fermi_velocity_1e5_m_per_s": 6.98, "resistivity_times_mean_free_path_1e-16_ohm_m2": 16.1, "lowest_plasma_frequency_eV": 4.45, "highest_plasma_frequency_eV": 5.68, "resistivity_times_mean_free_path_along_best_axis_1e-16_ohm_m2": 14.4, "resistivity_times_mean_free_path_along_worst_axis_1e-16_ohm_m2": 17.1}, "ground_state": {"method": "r²SCAN", "program": "dft", "energy_above_hull_meV_per_atom": 73, "magnetic_order": "none"}, "notes_on_the_results": {"notes": ["The plasma frequency is 4.45 eV in the ab plane and 5.68 along c, with a root mean square of 4.89. On their own k-mesh, these sums have 0.30 states per eV and atom at the Fermi level.", "The resistivity times λ is 17.1 × 10⁻¹⁶ Ω m² in the ab plane and 14.4 along c, with a harmonic mean of 16.1."]}, "run_times": {"this_property": ["r²SCAN single point with band energies, 16 runs (19 atoms, 160 k-points): from 12 s (bands at 100 k-points) to 3.0 min (bands at 821 k-points) on 16 vCPUs, summing to 25 min.", "BoltzTraP2, band interpolation and Boltzmann transport, 5 runs (19 atoms): from 10 s (11 bands, 100 irreducible k-points) to 25 s (11 bands, 1,551 irreducible k-points) on 4 vCPUs (AMD EPYC), summing to 79 s.", "BoltzTraP2, band interpolation and Boltzmann transport (19 atoms, 11 bands, 4,102 irreducible k-points): 2.0 min on 32 vCPUs (AMD EPYC).", "Together these used 7.9 vCPU-hours."]}}